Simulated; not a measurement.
{"formula": "CsSrCl3", "space_group": "Pm-3m", "property": "band gap", "method": {"name": "HSE06, without phonons or spin–orbit coupling, but for the values that name the coupling", "program": "dft"}, "caution": "The crystal's structure or ground state is in some doubt; see the notes after the results.", "structure": {"cell": {"a": 5.624}, "sites": [["Cs", "1a", 0, 0, 0], ["Sr", "1b", 0.5, 0.5, 0.5], ["Cl", "3c", 0, 0.5, 0.5]], "relaxed_in": "r²SCAN+rVV10", "starting_structure": "a calculated one from the Materials Cloud three-dimensional crystals database, as copied in the data set Massive Atomic Diversity"}, "values": {"band_gap_eV": 6.41, "gap_type": "indirect", "valence_top_at": "R", "conduction_bottom_at": "Γ", "least_direct_gap_eV": 6.6, "least_direct_gap_at": "Γ", "band_gap_with_spin_orbit_eV": 6.39}, "ground_state": {"method": "r²SCAN+rVV10", "program": "dft", "energy_above_hull_meV_per_atom": 36, "band_gap_eV": 5.71, "magnetic_order": "none"}, "notes_on_the_results": {"notes": ["The gap with spin–orbit coupling is HSE06's, less the 0.02 eV that the coupling takes from the gap in r²SCAN on this structure.", "The remaining notes are on the crystal's structure and ground state.", "Another structure of this formula, one from the Materials Project in space group Pnma, lies 17 meV per atom below the crystal."], "on_the_method": {"known_error": "In our tests on 19 halides to which it gave over 6 eV, HSE06 was 2 eV narrower than the measured gap on average."}}, "run_times": {"this_property": ["HSE06 single point (5 atoms, 32 k-points): 7 s on 16 vCPUs (AMD EPYC).", "r²SCAN single point, 2 runs (5 atoms): 6 s (54 k-points) and 7 s (256 k-points) on 4 vCPUs (AMD EPYC).", "r²SCAN single point with band energies, 2 runs (5 atoms, 54 k-points): 6 s (bands at 10 k-points) and 9 s (bands at 36 k-points) on 4 vCPUs (AMD EPYC).", "r²SCAN+SOC single point with band energies (5 atoms, 54 k-points, with a search for the band edges over many further k-points): 4 s on 16 vCPUs (AMD EPYC).", "Together these used 4.8 vCPU-minutes.", "Of these, the runs added for a study of the band edges with spin–orbit coupling (methods run: r²SCAN, r²SCAN+SOC) used 2.9 vCPU-minutes.", "A calculation may also rest on runs that weren't added for it."]}}